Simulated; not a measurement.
{"formula": "MgGaAlTe2Se2", "space_group": "P1", "property": "Bader charges", "method": {"name": "r²SCAN+rVV10, with Bader's analysis of the density", "program": "our DFT code", "known_error": "In our tests on over 100 crystals, our DFT code's and VASP's mean charges of an element differed by 0.01 e in the median, and by about 0.3 e at most, in perchlorates, where our DFT code's match a calculation with all the electrons."}, "notes": ["A Bader charge is not an oxidation state: in a salt it's usually smaller, and in an alloy it also counts how the atoms share the space.", "Our own script averages the atoms' charges, and gives any maximum of the density on a bond between two like atoms of a non-metal or metalloid to those atoms.", "The values leave out spin–orbit coupling.", "The remaining notes are on the crystal's structure and ground state.", "The gap in r²SCAN+rVV10 is typically 20 to 30% too narrow, by our tests."], "values": {"mean_charges_e": {"Mg": 1.62, "Ga": 0.9, "Al": 2.11, "Te": -1.06, "Se": -1.25}, "mean_basin_volumes_Å3": {"Mg": 7.3, "Ga": 16.3, "Al": 7.4, "Te": 45.7, "Se": 38.7}}, "structure": {"cell": {"a": 5.929, "b": 5.993, "c": 6.935, "alpha": 114.31, "beta": 114.51, "gamma": 90.22}, "sites": [["Mg", "1a", 0, 0, 0], ["Ga", "1a", 0.5007, 0.4612, 0.0058], ["Al", "1a", 0.7255, 0.2263, 0.5034], ["Te", "1a", 0.1303, 0.5826, 0.7235], ["Te", "1a", 0.8858, 0.8428, 0.2822], ["Se", "1a", 0.3891, 0.3687, 0.2694], ["Se", "1a", 0.5996, 0.1052, 0.7407]], "relaxed_in": "r²SCAN+rVV10", "starting_structure": "a calculated one from the Open Quantum Materials Database"}, "ground_state": {"method": "r²SCAN+rVV10", "program": "our DFT code", "energy_above_hull_meV_per_atom": 45, "magnetic_order": "none"}, "run_times": {"this_property": ["Our DFT code, r²SCAN+rVV10 single point with Bader charges (7 atoms, 240 k-points): 20 s on 16 vCPUs (AMD EPYC)."]}}